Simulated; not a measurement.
{"formula": "RbCd2F5", "space_group": "Immm", "property": "Bader charges", "method": {"name": "r²SCAN, with Bader's analysis of the density", "program": "our DFT code", "known_error": "In our tests on over 100 crystals, our DFT code's and VASP's mean charges of an element differed by 0.01 e in the median, and by about 0.3 e at most, in perchlorates, where our DFT code's match a calculation with all the electrons."}, "notes": ["A Bader charge is not an oxidation state: in a salt it's usually smaller, and in an alloy it also counts how the atoms share the space.", "Our own script averages the atoms' charges, and gives any maximum of the density on a bond between two like atoms of a non-metal or metalloid to those atoms.", "The remaining notes are on the crystal's structure and ground state.", "The gap of a halide in r²SCAN is typically 25 to 35% too narrow, by our tests."], "structure": {"cell": {"a": 3.532, "b": 5.727, "c": 11.94}, "sites": [["Rb", "2a", 0, 0, 0], ["Cd", "4j", 0.5, 0, 0.3164], ["F", "2d", 0.5, 0, 0.5], ["F", "8l", 0, 0.256, 0.3373]], "relaxed_in": "r²SCAN", "starting_structure": "a calculated one from the Alexandria database"}, "values": {"mean_charges_e": {"Rb": 0.91, "Cd": 1.5, "F": -0.78}, "mean_basin_volumes_Å3": {"Rb": 23.4, "Cd": 13.8, "F": 13.9}}, "ground_state": {"method": "r²SCAN", "program": "our DFT code", "energy_above_hull_meV_per_atom": 29, "magnetic_order": "none"}, "run_times": {"this_property": ["Our DFT code, r²SCAN single point with Bader charges (8 atoms, 432 k-points): 27 s on 4 vCPUs (Intel Xeon)."]}}